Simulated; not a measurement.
{"formula": "Ba2Pd2Ga", "space_group": "C2/c", "property": "electric field gradients and quadrupole couplings", "method": {"name": "r²SCAN", "program": "our DFT code", "known_error": "In our tests on 74 crystals, 83 quadrupole couplings of various elements lay typically 10% from the measured ones, and within 25% four times in five, though small ones can be far off."}, "notes": ["The gradients are for atoms at rest. Vzz is the tensor's principal value of largest size. A coupling is the size of eQVzz/h, for the isotope's tabulated quadrupole moment Q (Stone, IAEA, INDC(NDS)-0833, 2021).", "The gradient at Pd is what is left of large parts that cancel. In our repeats of gradients over 0.3 × 10²¹ V/m² that passed our other checks, our DFT code's and VASP's sizes differed by over a quarter at 3 of 36 sites of Pd and 12 of 55 of Pt."], "caution": "Some of these results are doubtful; see the notes after them.", "values": {"sites": {"Ba": {"Vzz_1e21_V_per_m2": -11.6, "asymmetry": 0.87, "isotope": "137Ba", "quadrupole_coupling_size_MHz": 66.1, "highest_NQR_line_MHz": 37.0}, "Pd": {"Vzz_1e21_V_per_m2": 12.1, "asymmetry": 0.4, "isotope": "105Pd", "quadrupole_coupling_size_MHz": 193, "highest_NQR_line_MHz": 56.3}, "Ga": {"Vzz_1e21_V_per_m2": -2.66, "asymmetry": 0.3, "Vzz_axis": "at 12° to its shortest bond (to Pd)", "isotope": "69Ga", "quadrupole_coupling_size_MHz": 11.0, "highest_NQR_line_MHz": 5.59}}}, "structure": {"cell": {"a": 10.561, "b": 6.292, "c": 8.205, "beta": 103.29}, "sites": [["Ba", "8f", 0.1498, 0.1324, 0.1468], ["Pd", "8f", 0.1208, 0.3753, 0.5052], ["Ga", "4e", 0, 0.613, 0.25]], "relaxed_in": "r²SCAN", "starting_structure": "a calculated one from the Alexandria database"}, "ground_state": {"method": "r²SCAN", "program": "our DFT code", "energy_above_hull_meV_per_atom": 23, "magnetic_order": "none"}, "notes_on_the_results": {"notes": ["By Löwdin's projections, Ga's p orbital along the axis of Vzz holds 0.76 electrons, and the two across it 0.73 each on average. These counts move charge from anions to cations, so they compare only between sites with like neighbours, and to about 0.03 electron. In our tests an imbalance of under 0.2 electron followed the gradient poorly.", "At Ba and Pd, a coarser mesh of k-points may change the gradient by up to a quarter, or by 0.04 × 10²¹ V/m² where it is small.", "Where the asymmetry is near 1, Vzz's sign and axis say little."]}, "run_times": {"this_property": ["Our DFT code, r²SCAN single point with electric field gradients, 2 runs (10 atoms): 26 s (702 k-points) and 46 s (1,568 k-points) on 16 vCPUs (Intel Xeon).", "Our DFT code, r²SCAN single point (10 atoms, 320 k-points): 21 s on 16 vCPUs (Intel Xeon).", "Together these used 25 vCPU-minutes."]}}